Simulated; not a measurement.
{"formula": "ZrB2", "space_group": "P6/mmm", "property": "barrier to an atom's migration", "of": {"atom": "B", "mechanism": "interstitial", "path": "the easiest"}, "method": {"name": "r²SCAN in a supercell, on paths from nudged elastic bands in the learned potential PET-MAD", "program": "The DFT code, with UPET 0.3.1 and ASE 3.30 for the paths"}, "notes": ["The barrier is the least energy, above the lowest form of one isolated interstitial, at which the hops that were found join into an endless path. The energy to make the interstitial, its binding to other defects, and zero-point motion are left out.", "The supercell has 54 atoms and repeats every 9.0 Å, with the crystal's lattice held. The interstitial is neutral, since the crystal is a metal.", "The potential's own values and the hops' lengths come from structures that the learned potential PET-MAD relaxed and DFT didn't. The potential was trained on r²SCAN.", "The atoms may move in turn, so at the saddle the one that moves farthest needn't be in the bottleneck.", "Fixed settings of the search for hops, unless a run says otherwise: BFGS relaxes the defect's forms to 0.015 eV/Å or for 150 steps, whichever comes first. A band starts with 5 to 9 images between its ends, and has springs of 1 eV/Å² and the improved tangent. FIRE moves it to 0.3 eV/Å or for 25 steps, and then, with its top image climbing and looser limits for the others, to 0.04 eV/Å or for 80 steps. A band that passes a resting place is split there. A top image that hasn't settled is then moved on its own, by BFGS. A hop is given up if its ends relax to other places, if over 0.12 eV/Å is left on its top image, or if an atom jumps over 2.2 Å between images. In a larger cell BFGS relaxes each form and saddle to 0.01 eV/Å or for 110 steps, with a saddle kept from moving along its band. Any band still running 120 minutes into the search is stopped, and so is any relaxation at 180 minutes.", "Fixed settings of DFT's correction of a hop: it takes up to 10 quasi-Newton steps, which start from the potential's force constants and move no atom over 0.2 Å. They end once the next is predicted to change the energy by under 0.02 eV, or 0.06 after the last that is allowed, and that change is added. A saddle whose first forces reach 0.15 eV/Å (rms) is also tested by a step off it."], "caution": "Some of these results are doubtful; see the notes after them.", "values": {"barrier_eV": 0.41, "path_crosses_the_crystal": "in the ab plane", "hops_calculated_in_DFT": [{"between": "form B and form B", "atoms_move_by_Å": [0.92, 0.92], "saddle_above_the_lowest_form_eV": 0.41}], "energy_above_the_lowest_form_eV": {"form B": 0.0, "form A": 0.54}, "neighbours_of_the_atom_that_moves_farthest": {"at_the_limiting_saddle": "2 B at 1.42 to 1.59 Å, 1 more B at 1.87 Å and 3 Zr at 2.15 to 2.43 Å", "nearest_other_atom_there": "B at 2.64 Å"}, "by_the_learned_potential_alone": {"barrier_without_size_correction_eV": 0.18, "energies_along_the_limiting_hop_without_size_correction_eV": [0.04, 0.04, 0.1, 0.18, 0.06, 0.18, 0.1, 0.03, 0.04], "limiting_hop_bows_by_Å": 0.4}}, "structure": {"cell": {"a": 3.168, "c": 3.551}, "sites": [["Zr", "1a", 0, 0, 0], ["B", "2d", "1/3", "2/3", 0.5]], "relaxed_in": "r²SCAN", "starting_structure": "a measured one from the Crystallography Open Database"}, "ground_state": {"method": "r²SCAN", "program": "dft", "energy_above_hull_meV_per_atom": 0, "magnetic_order": "none"}, "notes_on_the_results": {"notes": ["As the potential relaxes it in this supercell, without DFT, the interstitial can rest in several forms. Form A is a pair of B atoms 1.52 Å apart, in place of one on a site of B. Form B, which is 0.03 eV higher, is at (0.00, 0.50, 0.50), with 2 B at 1.46 Å. Form C, which is 0.21 eV higher, is at (0.00, 0.50, 0.00), with 4 B at 1.86 to 1.91 Å and 2 Zr at 1.99 Å. Form D, which is 0.23 eV higher, is at (0.00, 0.00, 0.50), with 6 B at 1.81 Å and 2 Zr at 2.05 Å.", "The path passes a resting place that DFT didn't calculate, and that the potential, on a structure that it alone relaxed, puts within 0.06 eV of the lowest form. If DFT had it lower than that form, the barrier would be higher by the difference.", "The barrier isn't corrected for the strain between the defect and its periodic copies, which is often worth 0.1 eV. The potential's correction, from a cell of 324 atoms (15.2 Å), wasn't applied, since the potential is too far from r²SCAN here.", "In the potential, and before any correction for the cell's size, the limiting hop has a resting place on the way, 0.12 eV below the saddle.", "On the potential's interstitial and saddle, r²SCAN found forces of 0.26 eV/Å (rms). Relaxing them in r²SCAN moved atoms by up to 0.17 Å. That took 4 steps for the interstitial and 4 steps for the saddle.", "Joining hops into one network in all three directions takes 1.41 eV, by a calculation that rests partly on structures which only the potential relaxed.", "In the supercell the potential has 0.18 eV for the saddle that limits its own easiest path, and on the same structures, with no atom moved, a second potential, PET-OMat, has 0.12 eV.", "The search follows a limited number of forms and hops, and can miss a lower path. Of 7 candidate hops, 6 were followed to a saddle."]}, "run_times": {"this_property": ["The learned potential PET-MAD, relaxations and nudged elastic bands for an interstitial's hops (55 atoms, at least 6 paths, minima and saddles relaxed again with 325 atoms): 18 min on 16 vCPUs (AMD EPYC).", "The learned potential PET-MAD, finite-difference Hessian to precondition DFT's steps, 3 runs (55 atoms): 39 to 40 s each on 4 vCPUs (AMD EPYC), summing to 2.0 min.", "r²SCAN single point, 13 runs (55 atoms, 98 k-points): 16 to 98 s each on 16 vCPUs, summing to 11 min.", "Together these used 7.9 vCPU-hours."]}}